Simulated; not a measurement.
{"material": "amorphous Cu₆₀Al₂₄Zr₁₆", "family": "amorphous metals", "design": {"base": "Cu", "second": "Zr", "second_percent": 16, "third": "Al", "third_percent": 24, "fourth": null, "fourth_percent": 0}, "nominal_atomic_percent": {"Al": 24.0, "Cu": 60.0, "Zr": 16.0}, "method": "One cell of this glass, which learned potentials quenched from the melt and DFT then relaxed. One cell's values scatter about the glass's. So fast a quench leaves more disorder than a real glass has, and the composition may really crystallise or unmix. VASP then calculated the cells in r²SCAN at one k-point, without spin. A cell counts as relaxed if no force is over 0.15 eV/Å. For the moduli, our DFT code relaxed the atoms of this cell further, to a tolerance of 0.01 eV/Å, in r²SCAN at one k-point, at VASP's volume and with spin treated as in VASP. Atoms moved by up to 0.62 Å, so the moduli are of a slightly different structure from the other values'. Our DFT code then relaxed the atoms again under each of six strains, at ±1%. A cell gives no moduli if an atom then moves by over 0.15 Å. One k-point is coarse for a metal, so a finer mesh could move the moduli either way. The moduli are Voigt's averages, an upper bound. Neighbours are counted within the mean of their solid-angle shells, and their means are over the atoms. The mean bond length averages each kind of bond's median. The formation energy is from the elements' crystals and molecules, whose runs had their own cutoff and k-meshes, with no correction.", "check_against_measurements": {"summary": "Against measurements on amorphous metals, this method's mean error, and its root-mean-square error in a change, were: density 3% high and 9% (31 cases); Young's modulus 9% low and 17% (58 cases, and 2 with no value). Over amorphous materials of all sorts, they were 1% high and 2% for 50 bond lengths, and 1% high and 13% for 53 coordination numbers. No formation energy or thermal conductivity was compared. Magnetisations were compared almost only for alloys rich in Fe, Co and Ni. The spins start parallel, so a dilute alloy can keep a moment here and really be no ferromagnet, as Co₄₅Y₅₅ did, with 0.12 T. Moduli for which DFT relaxed the atoms under strain, as here, weren't compared with measurements. In those that were, a learned potential proposed how the atoms shift, which relaxes them less fully, and so gives stiffer values. So this record's method is probably further below measured moduli, on average, than that comparison shows.", "properties": {"density": {"bar": "missed, with an error in a change of 9%, against a bar of 5.5% and 80% for predicting no change", "least_change_taken_as_resolved": "10%"}, "Young's modulus": {"bar": "unchecked", "least_change_taken_as_resolved": "22%"}}}, "atoms_in_the_cell": {"Al": 24, "Cu": 60, "Zr": 16}, "density_g_per_cm3": 6.902, "youngs_modulus_gpa": 101.04, "mean_coordination": 12.04, "mean_bond_length_angstrom": 2.703, "formation_energy_ev_per_atom": -0.168, "bulk_modulus_gpa": 133.053, "shear_modulus_gpa": 36.784, "failures": [], "structure_from_the_learned_potential": {"cubic_cell_side_angstrom": 11.252, "positions_angstrom": {"Al": [[10.816, 3.327, 7.513], [3.678, 7.948, 8.57], [10.671, 2.987, 0.018], [1.367, 6.037, 2.326], [7.913, 5.417, 5.094], [6.006, 1.988, 0.843], [7.657, 10.609, 7.135], [2.722, 5.354, 8.797], [1.774, 1.368, 10.834], [6.709, 5.818, 10.598], [5.364, 0.216, 5.847], [5.664, 8.647, 6.498], [1.595, 7.063, 4.864], [3.356, 1.751, 4.472], [0.615, 0.62, 6.63], [8.612, 0.357, 2.84], [5.347, 2.463, 8.498], [7.669, 10.574, 0.496], [5.394, 7.121, 1.522], [9.068, 0.052, 9.5], [0.831, 0.709, 3.69], [5.599, 5.25, 3.599], [2.921, 9.847, 10.691], [9.262, 8.916, 1.936]], "Cu": [[0.38, 5.659, 8.944], [10.089, 1.752, 4.7], [8.95, 2.409, 9.462], [10.885, 7.921, 6.044], [8.57, 6.939, 9.539], [1.61, 7.648, 9.954], [10.075, 5.754, 7.108], [1.23, 3.484, 9.635], [4.074, 1.084, 10.097], [4.141, 9.434, 1.841], [0.003, 9.869, 2.888], [4.228, 6.282, 10.547], [3.242, 8.735, 6.12], [10.487, 4.703, 1.88], [6.111, 7.376, 8.765], [2.874, 7.542, 0.863], [6.395, 6.159, 6.702], [7.646, 1.03, 5.065], [10.298, 2.282, 2.386], [5.123, 4.896, 8.563], [2.255, 0.198, 8.658], [9.711, 4.678, 9.732], [7.235, 9.797, 4.721], [4.694, 3.049, 2.743], [8.478, 4.256, 0.494], [1.754, 5.344, 11.211], [3.675, 1.218, 1.341], [3.661, 5.239, 1.711], [5.101, 8.584, 10.683], [9.536, 1.159, 7.142], [1.313, 4.91, 6.571], [7.522, 8.013, 0.272], [0.494, 10.069, 9.827], [1.235, 9.682, 5.042], [5.3, 10.842, 0.268], [10.204, 10.051, 7.756], [3.809, 7.096, 3.532], [8.426, 1.71, 0.629], [4.811, 9.276, 4.252], [0.693, 8.831, 0.751], [6.694, 9.103, 2.375], [7.28, 9.495, 9.438], [9.571, 9.13, 10.542], [2.017, 8.606, 2.909], [10.868, 7.451, 3.182], [1.61, 7.159, 7.405], [11.246, 1.295, 9.09], [6.761, 3.377, 10.291], [1.348, 9.525, 7.513], [2.963, 11.205, 6.257], [8.673, 3.205, 5.898], [7.253, 1.719, 7.485], [10.737, 7.878, 8.648], [1.064, 2.696, 5.218], [1.924, 10.875, 1.546], [6.064, 4.53, 1.27], [6.748, 0.888, 9.89], [3.055, 10.763, 3.693], [8.871, 7.784, 4.455], [6.404, 7.423, 4.411]], "Zr": [[8.129, 6.272, 2.335], [1.655, 3.025, 2.034], [9.832, 10.265, 5.112], [3.999, 6.083, 6.232], [10.526, 6.697, 0.136], [4.899, 10.531, 8.455], [7.78, 4.483, 7.995], [5.653, 3.225, 5.677], [10.681, 4.908, 4.539], [10.661, 0.12, 0.755], [8.381, 7.902, 7.079], [3.909, 3.603, 10.832], [2.882, 4.479, 4.3], [2.779, 2.693, 7.434], [7.793, 3.194, 3.139], [5.694, 0.424, 3.092]]}}, "structure_relaxed_by_dft": {"cubic_cell_side_angstrom": 11.251, "positions_angstrom": {"Al": [[10.878, 3.275, 7.421], [3.631, 7.992, 8.519], [10.773, 3.088, 11.186], [1.423, 5.961, 2.355], [8.021, 5.466, 5.113], [6.168, 2.0, 0.943], [7.696, 10.649, 7.14], [2.575, 5.365, 8.853], [1.797, 1.343, 10.827], [6.74, 5.842, 10.639], [5.423, 0.281, 5.927], [5.587, 8.641, 6.507], [1.419, 6.998, 4.893], [3.334, 1.716, 4.531], [0.7, 0.532, 6.594], [8.452, 0.484, 2.711], [5.463, 2.592, 8.567], [7.61, 10.575, 0.415], [5.398, 7.1, 1.558], [9.072, 0.146, 9.439], [0.759, 0.697, 3.662], [5.605, 5.299, 3.697], [2.968, 9.802, 10.705], [9.237, 8.98, 1.927]], "Cu": [[0.014, 5.483, 9.01], [10.028, 1.828, 4.592], [9.169, 2.569, 9.242], [10.917, 8.152, 6.168], [8.556, 7.051, 9.537], [1.6, 7.58, 9.916], [10.213, 5.846, 6.821], [1.269, 3.39, 9.509], [4.101, 1.157, 10.05], [4.124, 9.332, 1.817], [0.02, 9.799, 2.894], [4.236, 6.374, 10.485], [3.145, 8.609, 5.955], [10.6, 4.813, 1.682], [6.087, 7.408, 8.746], [2.808, 7.431, 0.843], [6.373, 6.167, 6.652], [7.651, 1.011, 5.117], [10.09, 2.441, 2.269], [5.142, 5.005, 8.571], [2.339, 0.147, 8.664], [9.229, 4.827, 10.297], [7.145, 9.789, 4.792], [4.665, 3.065, 2.782], [8.431, 3.933, 1.053], [1.587, 5.138, 11.244], [3.72, 1.353, 1.279], [3.675, 5.221, 1.733], [5.222, 8.626, 10.734], [9.597, 1.144, 7.037], [1.297, 4.841, 6.591], [7.575, 8.038, 0.292], [0.536, 10.067, 9.812], [1.19, 9.741, 5.065], [5.223, 10.901, 0.328], [10.279, 10.101, 7.716], [3.767, 7.044, 3.581], [8.553, 1.652, 0.276], [4.793, 9.177, 4.221], [0.823, 8.959, 0.728], [6.696, 9.146, 2.379], [7.39, 9.45, 9.369], [9.597, 9.245, 10.556], [2.009, 8.53, 2.94], [10.851, 7.356, 2.972], [1.487, 7.068, 7.434], [0.061, 1.216, 9.02], [6.986, 3.426, 10.362], [1.45, 9.459, 7.555], [3.063, 11.094, 6.28], [8.695, 3.212, 5.983], [7.338, 1.776, 7.534], [10.704, 7.885, 8.677], [1.05, 2.617, 5.253], [2.026, 10.943, 1.599], [6.061, 4.541, 1.348], [6.723, 0.926, 9.929], [3.026, 10.688, 3.75], [9.038, 7.747, 4.47], [6.515, 7.455, 4.428]], "Zr": [[8.178, 6.272, 2.322], [1.646, 2.997, 2.063], [9.725, 10.321, 5.006], [3.932, 6.044, 6.27], [10.606, 6.877, 0.125], [5.007, 10.524, 8.536], [7.904, 4.665, 8.004], [5.589, 3.284, 5.766], [10.696, 4.729, 4.355], [10.706, 0.184, 0.781], [8.38, 7.949, 7.044], [3.977, 3.659, 10.834], [2.876, 4.461, 4.368], [2.885, 2.657, 7.442], [7.595, 3.134, 3.427], [5.57, 0.345, 3.103]]}}, "run_times": ["tight r²SCAN relaxation in our DFT code, 6 runs (100 atoms): 23 to 74 s each on 16 vCPUs (AMD EPYC, Intel Xeon).", "r²SCAN relaxations in our DFT code at a strain of each sign, 30 runs (100 atoms): 40 to 190 s each on 16 vCPUs (AMD EPYC, Intel Xeon)."]}